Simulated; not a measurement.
{"material": "NbRh₃ on ZnTe(110)", "family": "metallic compounds on III–V and II–VI semiconductors", "design": {"semiconductor": "ZnTe", "face": "(110)", "contact": "NbRh3"}, "name": "NbRh₃ on ZnTe(110)", "semiconductor": "ZnTe", "semiconductor_face": "(110)", "contact": "NbRh3", "contact_structure": "relaxed from COD 1539040", "contact_space_group": "Pm-3m", "spin": "none, so any magnetic order is left out", "terminating_element": null, "segregated_element": null, "method": "Periodic cells of alternating semiconductor and contact, each with two interfaces and its own orientation of the contact, which takes the strain. The learned potential PET-MAD chose each cell's endings and arrangement. Our DFT code then relaxed all but the semiconductor's middle in r²SCAN (PAW, 480 eV). A barrier joins r²SCAN's Fermi level to the bulk's HSE06 band edges through the electrostatic potential in that middle, with spin–orbit coupling in the valence edge. It and the interface energy are means of the cell's two interfaces. The interface energy is against the bulk semiconductor and the strained contact, whose strain energy is the learned potential's, at the chemical potentials given, which are in the middle of any range that is left free, and against the pure element for any added atoms. That with no reservoir has each cell at the potentials that favour it least, of those that the two crystals allow. A relaxation has settled once its forces are under 0.12 eV/Å and the next step promises under 0.03 eV, or once they are under 0.35 eV/Å and two steps have gained under 0.03 eV.", "check_against_measurements": {"summary": "This method failed its comparison with measurements on such contacts. Against 47 published barriers of cleanly laid contacts on III–V crystals, nearly all pure metals and two on an antimony-covered face, it was 0.30 eV off (root mean square), and 0.19 eV too low on average. The difference between two contacts on one crystal was 0.22 eV off, which is worse than the 0.17 eV of predicting none, though the difference between two semiconductors under one metal did beat that. These compounds, the ordered alloys and interface energies are unchecked. So these values are this method's, and aren't known to be a real contact's.", "properties": {}}, "notes": ["with one cell, the barrier is that of the arrangement found, and another search could give a different one", "every interface is clean and at 0 K; the search lets the outer 3 to 4 Å of each crystal mix, which for a reactive metal can take up most or all of the contact, as that may be only 11 Å thick", "the search is short and can miss the lowest arrangement, and the barriers have no image lowering or band bending", "the k-mesh is shifted to leave out the zone's centre, so states at a band's very edge aren't sampled; a negative barrier means that the Fermi level lies in the band, and its size is rough", "VASP supplied the band edges' small steps from the k-mesh to the true extrema, and the spin–orbit shift", "the comparison with measurements above has no II–VI crystal; in a separate one, electron barriers on ZnS, ZnTe and CdTe were nearly 0.4 eV too low"], "electron_barrier_eV": 1.4, "hole_barrier_eV": 0.56, "hse06_band_gap_eV": 1.96, "interface_energy_J_per_m2": 1.28, "interface_energy_with_no_reservoir_J_per_m2": 1.7, "values_are": "means over the cells", "cells_without_a_result": 0, "barrier_standard_error_eV": 0.34, "barrier_standard_error_is": "from the difference between a cell's two interfaces", "chemical_potentials_against_the_elements_eV": {"Zn": -0.57, "Te": -0.57, "Nb": -1.15, "Rh": -0.38}, "cells": [{"contact_face": "(110)", "contact_strains_percent": [-3.1, -3.1], "area_angstrom2": 79.3, "formula": "Nb16Rh56Te38Zn36", "electron_barrier_eV": 1.4, "hole_barrier_eV": 0.56, "interface_energy_J_per_m2": 1.28, "rough_electron_barriers_at_the_semiconductors_upper_and_lower_faces_from_the_field_in_its_middle_eV": [1.74, 1.06], "depth_of_the_deepest_atom_whose_bonding_differs_from_the_bulks_angstrom": 4.2, "k_mesh": [4, 4, 1], "largest_force_eV_per_angstrom": 0.117, "relaxation_settled": true, "thickest_mixed_layer_angstrom": 0.0, "contact_atoms": 72, "contact_atoms_over_3.6_angstrom_from_the_semiconductors": 44, "structure_from_the_learned_potential": {"lattice_angstrom": [[4.324, 6.115, 0.0], [-8.647, 6.115, 0.0], [1.342, -4.934, 39.196]], "species": ["Rh", "Rh", "Rh", "Rh", "Rh", "Rh", "Rh", "Rh", "Nb", "Rh", "Nb", "Nb", "Nb", "Rh", "Rh", "Rh", "Rh", "Rh", "Rh", "Rh", "Rh", "Rh", "Rh", "Rh", "Zn", "Zn", "Zn", "Te", "Te", "Te", "Te", "Te", "Te", "Te", "Zn", "Zn", "Zn", "Te", "Zn", "Zn", "Zn", "Te", "Te", "Te", "Te", "Te", "Zn", "Zn", "Zn", "Te", "Te", "Te", "Zn", "Zn", "Zn", "Te", "Te", "Te", "Zn", "Zn", "Zn", "Te", "Te", "Te", "Zn", "Zn", "Zn", "Te", "Te", "Te", "Zn", "Zn", "Zn", "Te", "Te", "Te", "Zn", "Zn", "Zn", "Zn", "Te", "Te", "Zn", "Zn", "Te", "Zn", "Zn", "Te", "Te", "Te", "Te", "Zn", "Te", "Te", "Zn", "Te", "Zn", "Zn", "Rh", "Rh", "Rh", "Rh", "Rh", "Rh", "Rh", "Rh", "Nb", "Rh", "Nb", "Rh", "Rh", "Rh", "Nb", "Nb", "Rh", "Rh", "Rh", "Rh", "Rh", "Rh", "Rh", "Rh", "Rh", "Rh", "Rh", "Rh", "Nb", "Nb", "Nb", "Nb", "Rh", "Rh", "Rh", "Rh", "Rh", "Rh", "Rh", "Rh", "Rh", "Rh", "Rh", "Rh", "Nb", "Nb", "Nb", "Nb"], "cartesian_positions_angstrom": [[-0.629, 4.9, -16.979], [-2.792, 6.427, -16.974], [-0.625, 9.484, -16.974], [1.53, 7.949, -16.973], [3.703, 6.418, -16.953], [-2.799, 11.018, -16.945], [-4.952, 7.952, -16.914], [1.528, 3.357, -16.911], [-0.631, 2.599, -15.581], [-2.78, 4.143, -15.611], [-2.779, 8.745, -15.561], [1.532, 5.659, -15.569], [-4.951, 5.66, -15.541], [-0.626, 7.184, -15.586], [-4.986, 10.246, -15.55], [-7.116, 7.172, -15.505], [1.522, 7.991, -14.207], [-2.779, 6.43, -14.184], [-0.63, 4.885, -14.191], [-0.594, 9.502, -14.176], [-4.932, 7.965, -14.141], [3.654, 6.402, -14.149], [-2.819, 10.936, -14.113], [1.504, 3.285, -13.996], [-2.87, 4.237, -12.938], [-4.914, 10.315, -12.796], [-4.995, 5.639, -12.767], [1.313, 5.848, -12.659], [-0.721, 2.52, -12.618], [-2.45, 8.547, -12.596], [-6.312, 7.795, -11.835], [-4.312, 4.662, -9.936], [-4.358, 10.889, -9.887], [0.016, 4.64, -9.668], [-2.231, 9.424, -9.588], [2.225, 3.191, -9.536], [-2.152, 3.399, -9.202], [-2.183, 7.669, -7.625], [-4.32, 6.085, -7.61], [-4.302, 12.219, -7.582], [-0.04, 6.116, -7.535], [-6.464, 7.617, -7.543], [2.144, 7.587, -7.513], [-4.324, 4.586, -5.405], [-4.324, 10.701, -5.405], [0.0, 4.586, -5.405], [-2.162, 9.172, -5.405], [-6.486, 9.172, -5.405], [-2.162, 3.057, -5.405], [-2.162, 7.643, -3.243], [-6.486, 7.643, -3.243], [-2.162, 1.529, -3.243], [-4.324, 6.115, -3.243], [-8.647, 6.115, -3.243], [0.0, 6.115, -3.243], [-4.324, 4.586, -1.081], [-4.324, 10.701, -1.081], [0.0, 4.586, -1.081], [-2.162, 9.172, -1.081], [-6.486, 9.172, -1.081], [-2.162, 3.057, -1.081], [-2.162, 7.643, 1.081], [-6.486, 7.643, 1.081], [-2.162, 1.529, 1.081], [-4.324, 6.115, 1.081], [-8.647, 6.115, 1.081], [0.0, 6.115, 1.081], [-4.324, 4.586, 3.243], [-4.324, 10.701, 3.243], [0.0, 4.586, 3.243], [-2.162, 9.172, 3.243], [-6.486, 9.172, 3.243], [-2.162, 3.057, 3.243], [-2.162, 7.643, 5.405], [-6.486, 7.643, 5.405], [-2.162, 1.529, 5.405], [-4.324, 6.115, 5.405], [-8.647, 6.115, 5.405], [0.0, 6.115, 5.405], [-2.361, 3.28, 7.355], [-0.013, 4.492, 7.461], [-4.28, 10.585, 7.541], [-1.931, 9.201, 7.6], [-6.479, 9.113, 7.637], [-4.352, 4.85, 7.693], [-0.025, 0.266, 9.24], [-0.103, 6.209, 9.381], [2.05, 7.666, 9.379], [-2.117, 7.733, 9.809], [-6.689, 7.76, 10.097], [-0.524, 4.713, 11.616], [-2.34, 2.516, 11.774], [-3.396, 9.732, 12.215], [-3.723, 5.271, 12.31], [-1.041, 8.116, 12.335], [2.704, 5.517, 12.357], [0.596, 2.3, 12.442], [-5.914, 6.962, 12.643], [-8.026, 5.984, 13.776], [-5.685, 9.289, 13.783], [-5.821, 4.538, 13.814], [-1.482, 5.996, 13.806], [-3.607, 7.631, 13.836], [-3.6, 3.044, 13.872], [-1.461, 1.507, 13.915], [0.71, 4.545, 13.927], [-1.439, 8.351, 15.193], [-5.787, 6.853, 15.239], [0.723, 2.238, 15.226], [0.69, 6.852, 15.281], [-1.439, 3.769, 15.309], [-3.597, 9.887, 15.316], [-3.606, 5.303, 15.293], [2.86, 5.342, 15.341], [-1.458, 6.081, 16.642], [-5.774, 4.548, 16.646], [-3.618, 7.603, 16.654], [0.711, 4.538, 16.66], [-5.773, 9.126, 16.659], [-7.924, 6.078, 16.665], [-3.617, 3.018, 16.671], [-1.448, 1.501, 16.689], [2.873, 5.311, 18.06], [-1.454, 8.368, 18.044], [0.714, 2.257, 18.05], [-3.613, 5.313, 18.056], [-3.614, 9.895, 18.03], [0.705, 6.838, 18.018], [-5.768, 6.841, 18.028], [-1.457, 3.796, 18.028], [-5.774, 4.542, 19.456], [-1.454, 1.494, 19.455], [-3.608, 7.603, 19.461], [0.708, 4.55, 19.455], [-7.933, 6.076, 19.446], [-3.616, 3.018, 19.461], [-5.773, 9.131, 19.451], [-1.452, 6.08, 19.461], [-3.607, 9.896, 20.852], [0.708, 6.846, 20.857], [-5.769, 6.831, 20.845], [-1.457, 3.788, 20.857], [-1.447, 8.376, 20.899], [2.874, 5.32, 20.864], [-3.618, 5.304, 20.888], [0.708, 2.258, 20.875]]}, "structure_relaxed_in_r2scan": {"lattice_angstrom": [[4.324, 6.115, 0.0], [-8.647, 6.115, 0.0], [1.329, -4.93, 39.194]], "species": ["Rh", "Rh", "Rh", "Rh", "Rh", "Rh", "Rh", "Rh", "Nb", "Rh", "Nb", "Nb", "Nb", "Rh", "Rh", "Rh", "Rh", "Rh", "Rh", "Rh", "Rh", "Rh", "Rh", "Rh", "Zn", "Zn", "Zn", "Te", "Te", "Te", "Te", "Te", "Te", "Te", "Zn", "Zn", "Zn", "Te", "Zn", "Zn", "Zn", "Te", "Te", "Te", "Te", "Te", "Zn", "Zn", "Zn", "Te", "Te", "Te", "Zn", "Zn", "Zn", "Te", "Te", "Te", "Zn", "Zn", "Zn", "Te", "Te", "Te", "Zn", "Zn", "Zn", "Te", "Te", "Te", "Zn", "Zn", "Zn", "Te", "Te", "Te", "Zn", "Zn", "Zn", "Zn", "Te", "Te", "Zn", "Zn", "Te", "Zn", "Zn", "Te", "Te", "Te", "Te", "Zn", "Te", "Te", "Zn", "Te", "Zn", "Zn", "Rh", "Rh", "Rh", "Rh", "Rh", "Rh", "Rh", "Rh", "Nb", "Rh", "Nb", "Rh", "Rh", "Rh", "Nb", "Nb", "Rh", "Rh", "Rh", "Rh", "Rh", "Rh", "Rh", "Rh", "Rh", "Rh", "Rh", "Rh", "Nb", "Nb", "Nb", "Nb", "Rh", "Rh", "Rh", "Rh", "Rh", "Rh", "Rh", "Rh", "Rh", "Rh", "Rh", "Rh", "Nb", "Nb", "Nb", "Nb"], "cartesian_positions_angstrom": [[-0.615, 4.897, -16.983], [-2.781, 6.428, -16.98], [-0.622, 9.483, -16.978], [1.54, 7.944, -16.975], [3.703, 6.41, -16.962], [-2.784, 11.015, -16.94], [-4.945, 7.95, -16.92], [1.54, 3.358, -16.93], [-0.622, 2.592, -15.601], [-2.775, 4.145, -15.614], [-2.777, 8.738, -15.58], [1.545, 5.649, -15.593], [-4.929, 5.658, -15.536], [-0.621, 7.185, -15.571], [-4.983, 10.236, -15.544], [-7.106, 7.16, -15.494], [1.526, 7.994, -14.212], [-2.755, 6.418, -14.184], [-0.625, 4.876, -14.199], [-0.581, 9.514, -14.188], [-4.907, 7.95, -14.118], [3.658, 6.396, -14.158], [-2.815, 10.937, -14.113], [1.521, 3.282, -13.979], [-2.854, 4.222, -12.93], [-4.898, 10.305, -12.764], [-4.941, 5.629, -12.724], [1.326, 5.844, -12.681], [-0.726, 2.527, -12.637], [-2.409, 8.542, -12.596], [-6.327, 7.811, -11.838], [-4.351, 4.672, -9.904], [-4.37, 10.878, -9.882], [-0.014, 4.659, -9.678], [-2.246, 9.409, -9.588], [2.192, 3.21, -9.524], [-2.176, 3.407, -9.207], [-2.196, 7.666, -7.622], [-4.337, 6.088, -7.604], [-4.315, 12.22, -7.584], [-0.052, 6.109, -7.537], [-6.479, 7.623, -7.544], [2.13, 7.592, -7.517], [-4.324, 4.586, -5.405], [-4.324, 10.701, -5.405], [0.0, 4.586, -5.405], [-2.162, 9.172, -5.405], [-6.486, 9.172, -5.405], [-2.162, 3.057, -5.405], [-2.162, 7.643, -3.243], [-6.486, 7.643, -3.243], [-2.162, 1.529, -3.243], [-4.324, 6.115, -3.243], [-8.647, 6.115, -3.243], [0.0, 6.115, -3.243], [-4.324, 4.586, -1.081], [-4.324, 10.701, -1.081], [0.0, 4.586, -1.081], [-2.162, 9.172, -1.081], [-6.486, 9.172, -1.081], [-2.162, 3.057, -1.081], [-2.162, 7.643, 1.081], [-6.486, 7.643, 1.081], [-2.162, 1.529, 1.081], [-4.324, 6.115, 1.081], [-8.647, 6.115, 1.081], [0.0, 6.115, 1.081], [-4.324, 4.586, 3.243], [-4.324, 10.701, 3.243], [0.0, 4.586, 3.243], [-2.162, 9.172, 3.243], [-6.486, 9.172, 3.243], [-2.162, 3.057, 3.243], [-2.162, 7.643, 5.405], [-6.486, 7.643, 5.405], [-2.162, 1.529, 5.405], [-4.324, 6.115, 5.405], [-8.647, 6.115, 5.405], [0.0, 6.115, 5.405], [-2.364, 3.273, 7.367], [-0.015, 4.488, 7.451], [-4.281, 10.58, 7.532], [-1.916, 9.206, 7.601], [-6.488, 9.116, 7.642], [-4.344, 4.856, 7.692], [-0.026, 0.264, 9.229], [-0.09, 6.199, 9.371], [2.053, 7.665, 9.392], [-2.107, 7.718, 9.781], [-6.677, 7.743, 10.05], [-0.551, 4.734, 11.607], [-2.319, 2.541, 11.77], [-3.415, 9.78, 12.204], [-3.74, 5.261, 12.345], [-1.097, 8.139, 12.301], [2.708, 5.52, 12.411], [0.628, 2.296, 12.402], [-5.908, 6.953, 12.634], [-8.022, 5.987, 13.815], [-5.668, 9.28, 13.814], [-5.822, 4.535, 13.885], [-1.449, 6.01, 13.811], [-3.596, 7.629, 13.882], [-3.617, 3.007, 13.879], [-1.46, 1.516, 13.935], [0.705, 4.532, 13.919], [-1.434, 8.349, 15.209], [-5.789, 6.855, 15.276], [0.719, 2.243, 15.206], [0.695, 6.844, 15.291], [-1.45, 3.774, 15.317], [-3.593, 9.88, 15.349], [-3.604, 5.299, 15.277], [2.866, 5.332, 15.366], [-1.456, 6.09, 16.659], [-5.767, 4.552, 16.666], [-3.619, 7.595, 16.67], [0.71, 4.539, 16.673], [-5.787, 9.123, 16.668], [-7.93, 6.088, 16.67], [-3.631, 3.016, 16.686], [-1.449, 1.495, 16.709], [2.867, 5.311, 18.073], [-1.459, 8.371, 18.061], [0.704, 2.264, 18.057], [-3.604, 5.308, 18.062], [-3.621, 9.898, 18.024], [0.702, 6.838, 18.023], [-5.769, 6.836, 18.032], [-1.462, 3.796, 18.036], [-5.781, 4.546, 19.457], [-1.46, 1.497, 19.458], [-3.613, 7.609, 19.456], [0.704, 4.552, 19.461], [-7.94, 6.074, 19.446], [-3.623, 3.02, 19.463], [-5.78, 9.132, 19.454], [-1.459, 6.086, 19.471], [-3.612, 9.895, 20.855], [0.706, 6.848, 20.862], [-5.775, 6.836, 20.84], [-1.46, 3.787, 20.851], [-1.452, 8.37, 20.892], [2.87, 5.32, 20.862], [-3.617, 5.305, 20.876], [0.702, 2.261, 20.864]]}}], "notes_on_the_results": {"notes": ["the search could add or remove atoms at the chemical potentials given, as if from a reservoir, and the interface energy includes what that gained; had the two crystals been their only source, with pure elements left over, the same cells would give 1.70 J/m², or less if those elements reacted in turn", "the calculated gap is 0.2 to 0.4 eV narrower than the measured one"]}, "run_times": ["structure search with the learned potential PET-MAD (146 atoms): 812 s on 16 vCPUs (AMD EPYC).", "r²SCAN relaxation in our DFT code (146 atoms): 339 s on 16 vCPUs (AMD EPYC).", "r²SCAN single point in our DFT code (146 atoms): 808 s on 60 vCPUs (Intel Xeon)."]}